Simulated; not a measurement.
{"material": "amorphous SiO₂/largely crystalline HfO₂ with an oxide layer of 75% Ba and 25% Ga", "family": "dipole layers between amorphous silica and largely crystalline hafnia", "design": {"dopant": "Ba", "codopant": "Ga", "share": 25}, "added_cations_1e14_per_cm2": {"Ba": 5.44, "Ga": 1.81}, "method": "Learned potentials made this structure. NEP89 quenched the two films, and PET-MAD relaxed them, and then, with every mass set to 25 u, melted the middle of the stack at 5000 K, held it at 3200 K for 4.5 ps, cooled it to 1400 K in 9 ps and then to 100 K, and relaxed it. r²SCAN at 500 eV (PAW, Γ point, dipole correction) then relaxed it for up to 12 steps, towards 0.12 eV/Å. Atoms tagged 0 stayed where the potentials put them, and those tagged 2 moved as one body. The undoped stacks' and crystalline oxides' values were calculated beforehand in the DFT code, with the same PAW files. A threshold shift is the vacuum step of a blank, which is the same stack with a layer of HfO₂, less this stack's.", "check_against_measurements": "This method missed its check: for six elements, differences between mean shifts were 0.32 V off, where 0.25 was allowed and predicting no change gives 0.44. That supports a large change's direction, and not its size. The other quantities are unchecked. No measured shift was compared for Ba. No measured shift was compared for Ga.", "limits": "There is no silicon channel, gate metal or fixed charge, and the layer was put at the interface by hand. The potentials have no explicit long-range electrostatics. PET-MAD's energies favour large dipoles more than r²SCAN's do, so it probably exaggerates differences between layers. The slab's free faces can set its gap. The melt's height is fixed by an assumed volume for each oxide, which the added thickness mostly repeats.", "note": "This is one small glass. Its step scatters from glass to glass by 0.6 to 1.2 V, depending on the layer, so only the mean of many is a prediction. A state's shares are as the DFT code divides it among the atoms, and another division would give other shares.", "zero_of_the_shifts": "The blank only adds HfO₂ to HfO₂, which should shift nothing, yet its vacuum step lies 0.26 ± 0.05 V from that of the stack with no layer, for an unknown cause. So the zero of these shifts is unsure by about that much, and those from the blank were mostly more negative than the measured ones.", "threshold_shift_of_all_cells_V": {"mean": -0.986, "standard_error": 0.088, "cells": 128, "mean_from_the_stack_with_no_layer": -0.721}, "r2SCAN": {"vacuum_step_hafnia_less_silica_eV": -0.287, "slab_gap_eV": 3.89, "highest_filled_state_shares": {"O": 0.93, "Si": 0.0, "Hf": 0.03, "Ba": 0.04, "Ga": 0.0}, "lowest_empty_state_shares": {"O": 0.57, "Si": 0.05, "Hf": 0.11, "Ba": 0.24, "Ga": 0.03}, "threshold_shift_V": -1.542, "largest_force_left_eV_per_angstrom": 0.113, "dopants": {"Ba": {"effective_coordination_number": 5.12, "oxygen_bond_angstrom": 2.659, "share_of_its_oxygens_on_Si": 0.69, "share_of_its_oxygens_on_Hf": 0.35}, "Ga": {"effective_coordination_number": 3.82, "oxygen_bond_angstrom": 1.827, "share_of_its_oxygens_on_Si": 0.62, "share_of_its_oxygens_on_Hf": 0.38}}, "Si_O_Si_bridges": 42, "oxygens_on_one_Si": 12, "O_O_bonds": 0}, "structure_from_the_learned_potentials": {"cell_angstrom": [10.5, 10.5, 29.0], "elements": "O O Si O O Si O O O O Si Si O Si O O Si Si Si O Si O O O Si Si O O O O Si Si O O O O Si O O O O O Si O Si Si O Si O O O O Si O O O O O O O O Si O Si Si Si O O Si O O O O O Hf O O O O O O Hf Hf Hf Hf O Hf Hf O O O O O O O Hf O Hf O O O O O O Hf O Hf Hf O O Hf O Hf O O O O O Hf Hf Hf O O Hf O O O Hf O O O Hf Hf O O Hf O O O O Hf Hf O O Ba Ba Ba O O O O Ba O Ga O Ba O Ba Ga O O", "tags": "10011100110111100111001010010100011010000001010000110001011001111111010121122121211112211111222221211221122211222122111111112222111221221211222211111111111111111", "positions_angstrom": [[8.726, 3.638, 11.931], [4.109, 6.675, 7.171], [1.584, 4.051, 7.694], [10.471, 2.059, 10.738], [4.098, 5.271, 10.286], [2.555, 5.166, 10.58], [2.352, 7.379, 5.418], [8.678, 5.124, 7.311], [2.873, 2.05, 9.588], [8.757, 3.596, 9.382], [1.629, 8.667, 6.138], [2.452, 3.042, 13.217], [2.961, 1.132, 15.341], [1.396, 9.431, 8.999], [6.958, 10.468, 12.347], [1.655, 8.47, 7.764], [7.398, 9.168, 8.227], [4.368, 1.865, 15.023], [8.086, 10.385, 11.131], [3.796, 8.112, 12.76], [3.836, 0.393, 5.996], [2.869, 3.189, 7.226], [2.008, 6.501, 11.286], [0.127, 3.354, 7.53], [2.366, 7.45, 12.698], [7.943, 5.652, 5.947], [7.91, 9.407, 5.127], [0.325, 8.86, 9.989], [6.96, 10.434, 7.307], [2.85, 9.933, 9.639], [5.672, 6.67, 7.591], [6.789, 10.482, 5.686], [5.194, 10.15, 5.446], [1.193, 0.429, 8.256], [6.498, 2.627, 12.715], [5.534, 3.272, 6.352], [10.334, 8.544, 11.528], [0.074, 8.82, 5.65], [6.182, 8.06, 8.286], [6.534, 6.389, 6.259], [7.602, 4.289, 5.075], [2.514, 9.981, 5.744], [3.943, 3.288, 5.996], [5.349, 0.884, 14.127], [9.007, 8.393, 5.853], [6.838, 1.205, 13.5], [3.984, 0.674, 7.601], [2.973, 6.073, 6.165], [8.116, 2.613, 6.978], [3.692, 1.853, 5.242], [2.314, 3.948, 11.745], [1.707, 4.51, 9.324], [9.042, 3.619, 7.825], [3.614, 4.779, 5.342], [7.008, 1.477, 5.042], [5.48, 2.985, 9.762], [8.846, 6.849, 5.3], [7.468, 4.964, 13.753], [1.217, 3.444, 14.104], [8.65, 8.45, 7.451], [5.913, 5.393, 8.559], [2.75, 0.783, 8.638], [8.039, 1.407, 10.598], [9.018, 2.682, 10.658], [7.198, 4.115, 12.44], [5.531, 4.543, 9.916], [9.443, 7.27, 11.682], [6.471, 4.909, 11.237], [7.038, 2.917, 5.812], [7.633, 9.551, 9.804], [1.665, 5.462, 6.916], [3.878, 3.139, 14.011], [0.447, 5.948, 23.952], [9.393, 0.646, 18.381], [2.56, 4.197, 19.8], [8.087, 7.689, 21.943], [5.367, 0.694, 22.138], [3.918, 7.63, 18.409], [8.132, 2.437, 23.898], [4.0, 9.479, 20.245], [0.442, 2.448, 23.957], [5.235, 9.371, 18.498], [2.586, 7.632, 19.833], [10.451, 5.991, 18.796], [5.226, 5.98, 18.354], [0.44, 9.451, 23.958], [6.84, 4.189, 23.525], [7.789, 7.723, 19.79], [9.181, 2.521, 20.215], [9.261, 9.39, 20.274], [6.347, 0.685, 18.254], [6.383, 4.1, 18.223], [8.087, 4.186, 21.94], [8.132, 9.434, 23.904], [5.366, 4.194, 22.135], [1.589, 7.699, 23.529], [0.117, 0.696, 22.141], [2.63, 0.703, 19.924], [2.837, 7.705, 21.942], [3.956, 2.431, 20.267], [8.054, 1.308, 14.474], [8.087, 0.686, 21.945], [5.366, 7.697, 22.137], [9.05, 4.381, 18.299], [5.198, 2.429, 18.509], [0.115, 7.698, 22.142], [4.251, 2.444, 22.424], [6.838, 7.689, 23.528], [5.06, 5.933, 16.395], [6.436, 7.77, 18.159], [1.587, 0.699, 23.532], [8.136, 5.933, 23.898], [9.503, 2.443, 22.427], [6.696, 5.969, 19.931], [5.69, 2.442, 23.952], [2.883, 9.45, 23.903], [6.658, 2.41, 20.031], [4.49, 9.418, 16.533], [7.713, 4.188, 19.85], [10.472, 9.327, 18.497], [10.28, 2.673, 18.35], [3.681, 0.773, 18.225], [6.735, 9.453, 20.034], [7.849, 0.685, 19.78], [2.838, 4.197, 21.939], [2.888, 5.949, 23.893], [2.885, 2.452, 23.901], [9.505, 5.943, 22.426], [10.042, 2.586, 16.455], [1.406, 5.912, 20.212], [3.926, 5.883, 20.255], [9.501, 9.446, 22.43], [6.836, 0.689, 23.529], [9.197, 7.677, 18.279], [5.694, 5.942, 23.949], [4.255, 5.946, 22.421], [9.194, 5.976, 20.347], [0.117, 4.194, 22.141], [3.844, 4.171, 18.293], [1.459, 9.551, 19.837], [1.592, 4.196, 23.527], [4.25, 9.446, 22.428], [5.69, 9.442, 23.956], [2.838, 0.703, 21.946], [10.15, 5.555, 13.229], [0.16, 0.957, 14.72], [2.716, 4.926, 15.992], [9.452, 9.927, 11.838], [1.447, 2.273, 19.549], [1.167, 10.104, 16.986], [1.125, 8.577, 12.532], [7.601, 3.602, 15.971], [1.181, 7.539, 18.284], [2.948, 10.366, 16.682], [5.11, 2.477, 16.303], [5.372, 7.814, 14.685], [1.118, 4.394, 18.197], [4.847, 0.986, 11.01], [1.676, 2.31, 10.877], [2.365, 1.597, 12.447], [2.031, 6.476, 13.949]]}, "structure_after_r2SCAN": {"cell_angstrom": [10.5, 10.5, 29.0], "elements": "O O Si O O Si O O O O Si Si O Si O O Si Si Si O Si O O O Si Si O O O O Si Si O O O O Si O O O O O Si O Si Si O Si O O O O Si O O O O O O O O Si O Si Si Si O O Si O O O O O Hf O O O O O O Hf Hf Hf Hf O Hf Hf O O O O O O O Hf O Hf O O O O O O Hf O Hf Hf O O Hf O Hf O O O O O Hf Hf Hf O O Hf O O O Hf O O O Hf Hf O O Hf O O O O Hf Hf O O Ba Ba Ba O O O O Ba O Ga O Ba O Ba Ga O O", "tags": "10011100110111100111001010010100011010000001010000110001011001111111010121122121211112211111222221211221122211222122111111112222111221221211222211111111111111111", "positions_angstrom": [[8.66, 3.61, 11.932], [4.109, 6.675, 7.171], [1.584, 4.051, 7.694], [10.443, 2.084, 10.727], [4.067, 5.291, 10.26], [2.53, 5.164, 10.58], [2.352, 7.379, 5.418], [8.678, 5.124, 7.311], [2.847, 2.047, 9.554], [8.738, 3.608, 9.377], [1.629, 8.667, 6.138], [2.395, 3.006, 13.176], [2.824, 1.067, 15.268], [1.37, 9.426, 9.0], [6.914, 10.472, 12.321], [1.655, 8.47, 7.764], [7.398, 9.168, 8.227], [4.237, 1.801, 14.996], [8.056, 10.395, 11.125], [3.756, 8.03, 12.724], [3.836, 0.393, 5.996], [2.869, 3.189, 7.226], [1.943, 6.486, 11.269], [0.127, 3.354, 7.53], [2.3, 7.434, 12.68], [7.943, 5.652, 5.947], [7.91, 9.407, 5.127], [0.28, 8.866, 9.974], [6.96, 10.434, 7.307], [2.828, 9.924, 9.629], [5.672, 6.67, 7.591], [6.789, 10.482, 5.686], [5.194, 10.15, 5.446], [1.176, 0.418, 8.238], [6.412, 2.606, 12.682], [5.534, 3.272, 6.352], [10.302, 8.565, 11.529], [0.074, 8.82, 5.65], [6.182, 8.06, 8.286], [6.534, 6.389, 6.259], [7.602, 4.289, 5.075], [2.514, 9.981, 5.744], [3.943, 3.288, 5.996], [5.242, 0.856, 14.076], [9.007, 8.393, 5.853], [6.74, 1.189, 13.484], [3.984, 0.674, 7.601], [2.973, 6.073, 6.165], [8.116, 2.613, 6.978], [3.692, 1.853, 5.242], [2.314, 3.938, 11.722], [1.692, 4.495, 9.317], [9.042, 3.619, 7.825], [3.614, 4.779, 5.342], [7.008, 1.477, 5.042], [5.424, 2.986, 9.73], [8.846, 6.849, 5.3], [7.395, 4.931, 13.744], [1.128, 3.401, 14.02], [8.65, 8.45, 7.451], [5.913, 5.393, 8.559], [2.732, 0.772, 8.625], [8.007, 1.408, 10.571], [8.983, 2.683, 10.649], [7.13, 4.084, 12.429], [5.492, 4.543, 9.902], [9.4, 7.305, 11.721], [6.431, 4.887, 11.22], [7.038, 2.917, 5.812], [7.633, 9.548, 9.796], [1.665, 5.462, 6.916], [3.794, 3.103, 14.006], [0.163, 5.896, 23.904], [9.145, 0.606, 18.319], [2.31, 4.145, 19.751], [7.803, 7.637, 21.896], [5.083, 0.642, 22.091], [3.67, 7.579, 18.366], [7.848, 2.385, 23.85], [3.73, 9.432, 20.194], [0.158, 2.396, 23.91], [4.992, 9.31, 18.469], [2.327, 7.595, 19.782], [10.213, 5.942, 18.764], [4.983, 5.916, 18.345], [0.156, 9.399, 23.911], [6.555, 4.136, 23.477], [7.545, 7.669, 19.732], [8.925, 2.468, 20.161], [9.001, 9.333, 20.202], [6.114, 0.619, 18.22], [6.143, 4.047, 18.198], [7.803, 4.134, 21.892], [7.848, 9.382, 23.856], [5.082, 4.142, 22.087], [1.305, 7.647, 23.482], [-0.167, 0.644, 22.094], [2.379, 0.653, 19.879], [2.553, 7.653, 21.895], [3.694, 2.375, 20.222], [7.939, 1.306, 14.472], [7.803, 0.634, 21.898], [5.082, 7.645, 22.089], [8.814, 4.324, 18.252], [4.965, 2.369, 18.485], [-0.169, 7.646, 22.095], [3.967, 2.392, 22.377], [6.554, 7.637, 23.48], [4.838, 5.846, 16.374], [6.194, 7.71, 18.101], [1.303, 0.646, 23.485], [7.852, 5.881, 23.851], [9.218, 2.391, 22.379], [6.439, 5.92, 19.894], [5.406, 2.39, 23.904], [2.599, 9.398, 23.855], [6.406, 2.35, 19.996], [4.282, 9.373, 16.498], [7.47, 4.136, 19.808], [10.223, 9.283, 18.426], [10.047, 2.624, 18.308], [3.435, 0.726, 18.173], [6.474, 9.388, 19.995], [7.599, 0.624, 19.732], [2.554, 4.145, 21.891], [2.604, 5.897, 23.846], [2.601, 2.4, 23.853], [9.22, 5.891, 22.378], [9.885, 2.572, 16.399], [1.148, 5.871, 20.179], [3.664, 5.828, 20.193], [9.216, 9.394, 22.382], [6.552, 0.637, 23.482], [8.948, 7.622, 18.2], [5.41, 5.89, 23.901], [3.971, 5.893, 22.373], [8.93, 5.93, 20.292], [-0.168, 4.141, 22.093], [3.604, 4.104, 18.251], [1.195, 9.521, 19.767], [1.308, 4.144, 23.48], [3.966, 9.394, 22.38], [5.405, 9.39, 23.908], [2.554, 0.651, 21.898], [10.06, 5.523, 13.246], [0.037, 0.942, 14.678], [2.514, 4.872, 15.968], [9.427, 9.956, 11.833], [1.2, 2.219, 19.485], [0.94, 10.068, 16.916], [1.118, 8.618, 12.487], [7.415, 3.57, 15.965], [0.935, 7.493, 18.238], [2.733, 10.314, 16.637], [4.956, 2.394, 16.288], [5.206, 7.748, 14.759], [0.887, 4.358, 18.156], [4.808, 0.972, 10.994], [1.65, 2.323, 10.832], [2.336, 1.576, 12.385], [1.897, 6.492, 13.932]]}, "run_times": ["melt and quench of 2 cells with the learned potential PET-MAD, 64 runs (161 atoms): 2,061 to 5,702 s each on 4 vCPUs (AMD EPYC, Intel Xeon).", "r²SCAN relaxation, 128 runs (161 atoms): 118 to 1,322 s each on 16 vCPUs (AMD EPYC, Intel Xeon).", "HSE06 single point, 4 runs (161 atoms): 533 to 965 s each on 16 vCPUs (AMD EPYC, Intel Xeon)."]}